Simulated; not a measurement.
{"formula": "PbWO4", "space_group": "P2_1/c", "property": "electric field gradients and quadrupole couplings", "method": {"name": "r²SCAN", "program": "dft", "known_error": "In our tests on 74 crystals, 83 quadrupole couplings of various elements lay typically 10% from the measured ones, and within 25% four times in five, though small ones can be far off."}, "notes": ["The gradients are for atoms at rest. Vzz is the tensor's principal value of largest size. A coupling is the size of eQVzz/h, for the isotope's tabulated quadrupole moment Q (Stone, IAEA, INDC(NDS)-0833, 2021). A site's number counts its element's sites in the structure's order.", "Spin–orbit coupling is left out, which can move the gradients at and beside Pb and W. In our tests it moved some heavy elements' by next to nothing, and Bi's in Bi₂Se₃ by over half.", "The remaining notes are on the crystal's structure and ground state.", "In a wide-gap oxide of Ti, V, Nb, Ta, Mo or W, the gap in r²SCAN is typically 0 to 15% below the measured edge of absorption, by our tests.", "With spin–orbit coupling a gap in r²SCAN is usually too narrow, so it needn't be nearer the real one than the gap without."], "caution": "Some of these results are doubtful; see the notes after them.", "structure": {"cell": {"a": 7.368, "b": 7.1, "c": 14.687, "beta": 118.26}, "sites": [["Pb", "4e", 0.0047, 0.1915, 0.3518], ["Pb", "4e", 0.4681, 0.0713, 0.8433], ["W", "4e", 0.0071, 0.6577, 0.4162], ["W", "4e", 0.4252, 0.0523, 0.5827], ["O", "4e", 0.1411, 0.5734, 0.577], ["O", "4e", 0.1678, 0.2582, 0.7104], ["O", "4e", 0.1708, 0.6383, 0.9684], ["O", "4e", 0.1656, 0.5065, 0.3837], ["O", "4e", 0.1985, 0.216, 0.5349], ["O", "4e", 0.3821, 0.7069, 0.8346], ["O", "4e", 0.3848, 0.5808, 0.1759], ["O", "4e", 0.4108, 0.132, 0.4407]], "relaxed_in": "r²SCAN", "starting_structure": "a calculated one from the Materials Project"}, "values": {"sites": {"Pb1": {"Vzz_1e21_V_per_m2": -21.4, "asymmetry": 0.33}, "Pb2": {"Vzz_1e21_V_per_m2": 10.4, "asymmetry": 0.79}, "W1": {"Vzz_1e21_V_per_m2": -23.3, "asymmetry": 0.53}, "W2": {"Vzz_1e21_V_per_m2": -19.2, "asymmetry": 0.89}, "O1": {"Vzz_1e21_V_per_m2": 1.51, "asymmetry": 0.6, "Vzz_axis": "at 36° to its shortest bond (to W)", "isotope": "17O", "quadrupole_coupling_size_MHz": 0.932, "highest_NQR_line_MHz": 0.264}, "O2": {"Vzz_1e21_V_per_m2": 1.39, "asymmetry": 0.99, "isotope": "17O", "quadrupole_coupling_size_MHz": 0.863, "highest_NQR_line_MHz": 0.229}, "O3": {"Vzz_1e21_V_per_m2": 2.83, "asymmetry": 0.78, "Vzz_axis": "at 18° to its shortest bond (to W)", "isotope": "17O", "quadrupole_coupling_size_MHz": 1.75, "highest_NQR_line_MHz": 0.481}, "O4": {"Vzz_1e21_V_per_m2": -1.01, "asymmetry": 0.55, "Vzz_axis": "at 77° to its shortest bond (to W)", "isotope": "17O", "quadrupole_coupling_size_MHz": 0.625, "highest_NQR_line_MHz": 0.178}, "O5": {"Vzz_1e21_V_per_m2": 4.75, "asymmetry": 0.62, "Vzz_axis": "at 28° to its shortest bond (to W)", "isotope": "17O", "quadrupole_coupling_size_MHz": 2.94, "highest_NQR_line_MHz": 0.829}, "O6": {"Vzz_1e21_V_per_m2": -1.3, "asymmetry": 0.86, "Vzz_axis": "towards a neighbouring W", "isotope": "17O", "quadrupole_coupling_size_MHz": 0.808, "highest_NQR_line_MHz": 0.219}, "O7": {"Vzz_1e21_V_per_m2": 3.01, "asymmetry": 0.81, "Vzz_axis": "at 76° to its shortest bond (to W)", "isotope": "17O", "quadrupole_coupling_size_MHz": 1.87, "highest_NQR_line_MHz": 0.509}, "O8": {"Vzz_1e21_V_per_m2": -3.54, "asymmetry": 0.16, "Vzz_axis": "at 74° to its shortest bond (to W)", "isotope": "17O", "quadrupole_coupling_size_MHz": 2.19, "highest_NQR_line_MHz": 0.654}}}, "ground_state": {"method": "r²SCAN", "program": "dft", "energy_above_hull_meV_per_atom": 23, "magnetic_order": "none"}, "notes_on_the_results": {"notes": ["By Löwdin's projections, O5's p orbital along the axis of Vzz holds 1.58 electrons, and the two across it 1.69 each on average; O7's p orbital along the axis of Vzz holds 1.58 electrons, and the two across it 1.63 each on average; O8's p orbital along the axis of Vzz holds 1.73 electrons, and the two across it 1.62 each on average. These counts move charge from anions to cations, so they compare only between sites with like neighbours, and to about 0.03 electron. In our tests an imbalance of under 0.2 electron followed the gradient poorly.", "We haven't compared a gradient at Pb1, Pb2, W1 and W2 with measurement, so the known error doesn't cover it.", "Where the asymmetry is near 1, Vzz's sign and axis say little.", "The remaining notes are on the crystal's structure and ground state.", "The crystal lies 23 meV per atom above another structure of this formula, a measured one (COD 9009813) in space group I4_1/a.", "The ground state's band edges weren't searched for again with spin–orbit coupling, so its gap with that may be too wide."]}, "run_times": {"this_property": ["r²SCAN single point with electric field gradients (48 atoms, 60 k-points): 17 s on 16 vCPUs (AMD EPYC).", "r²SCAN single point (48 atoms, 60 k-points): 27 s on 16 vCPUs (AMD EPYC).", "Together these used 12 vCPU-minutes."]}}